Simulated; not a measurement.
{"formula": "Sr3TaO6", "space_group": "P2_1/c", "property": "magnetic ground state among collinear orders", "method": {"name": "r²SCAN", "program": "dft", "known_error": "On oxides and halides that come out as metals without a U in our tests, it told rightly whether a magnet has a net moment or is an antiferromagnet in 25 of 44, and gave moments to 32 of 38 that have no magnetic order."}, "notes": ["The moments are spins alone, and a site's is that within a sphere whose radius is about 0.4 of its atom's shortest bond.", "A label such as O1 counts that element's sites, in the structure's order.", "The values with spin–orbit coupling rest on a further run, with no atom moved and the spins started along c. All the others leave it out.", "Without a U, r²SCAN can turn an insulating oxide or halide with moments into a metal.", "r²SCAN can give a metal moments that are too large, or that the real one lacks, and can choose the wrong order."], "caution": "Some of these results are doubtful; see the notes after them.", "structure": {"cell": {"a": 5.888, "b": 6.158, "c": 10.215, "beta": 124.6}, "sites": [["Sr", "2a", 0, 0, 0], ["Sr", "4e", 0.2227, 0.0535, 0.7415], ["Ta", "2d", 0.5, 0, 0.5], ["O", "4e", 0.1799, 0.1771, 0.4525], ["O", "4e", 0.2587, 0.7358, 0.4293], ["O", "4e", 0.3917, 0.0537, 0.2792]], "relaxed_in": "r²SCAN", "starting_structure": "a calculated one from the Alexandria database"}, "values": {"magnetic_order": "ferromagnetic", "kind_of_order_is_decided_in_this_method": false, "net_moment_μB_per_formula_unit": 1.0, "magnetisation_T": 0.076, "site_moments_μB": {"O1": 0.05, "O2": 0.23, "O3": 0.21}, "spin_polarisation_at_fermi_level_percent": -99, "whole_band_gap_of_the_insulating_spin_eV": 5.15, "with_spin_orbit": {"sizes_of_spin_moments_μB": {"O": {"from": 0.05, "to": 0.23}}, "net_spin_moment_μB_per_formula_unit": 1.0}, "without_it_on_the_same_k_points": {"sizes_of_spin_moments_μB": {"O": {"from": 0.05, "to": 0.23}}, "net_spin_moment_μB_per_formula_unit": 1.0}, "list_of_orders": [{"order": "parallel spins", "energy_meV_per_magnetic_atom": 0}, {"order": "spins opposed in all of the O2–O3 pairs at 3.35 Å, all of the O3–O3 pairs at 3.51 Å and none of the O2–O2 pairs at 3.73 Å", "energy_meV_per_magnetic_atom": 2.0}, {"order": "spins opposed in none of the O2–O3 pairs at 3.35 Å, all of the O3–O3 pairs at 3.51 Å and none of the O2–O2 pairs at 3.73 Å", "energy_meV_per_magnetic_atom": 3.4}]}, "ground_state": {"method": "r²SCAN", "program": "dft", "energy_above_hull_meV_per_atom": 83}, "notes_on_the_results": {"notes": ["By their coarse meshes of k-points, the list's energies can be several meV off.", "The polarisation is averaged over about 0.1 eV, and is negative since it favours the minority spin.", "The magnetic order is undecided, since the lowest states are too close to rank with confidence. One of them has opposed spins and no net moment, and the values are for another.", "This is the lowest state found from 53 collinear starts. The list's distances and energies, per magnetic atom, are from rougher runs with fewer k-points, on the structure relaxed from parallel spins. With the full k-points, and relaxed only where that promised a gain, the best other state lies 2.0 meV per magnetic atom higher. The list leaves out further states, from +3.5 up. The atoms that count as magnetic here are 2/3 of the O.", "It is a half-metal, with its gap in the majority spin."]}}